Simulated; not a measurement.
{"formula": "FeCm4OS6", "space_group": "P6_3mc", "property": "band gap", "method": {"name": "HSE06, without phonons or spin–orbit coupling, but for the values that name the coupling", "program": "dft", "known_error": "We have no test on such magnets, and in our tests on four magnetic dioxides of actinides HSE06 missed the measured gap by 0.3 eV on average."}, "notes": ["The least direct gap is taken within one spin.", "HSE06's band edges were sought on its k-mesh, at points where the ground state's bands lie at or near their edges, and where its own levels pointed to a narrower gap. So a place that symmetry doesn't fix is usually taken from those bands, and is only rough.", "Excitations within a partly filled d shell can absorb light far below this gap.", "That is with the moments along c, and is only an estimate, since a magnet's band edges may be other states in the two methods.", "Coordinates of k are in the reciprocal axes of the conventional cell.", "The remaining notes are on the crystal's structure and ground state.", "Nearly all the compounds of Cm from which the hull is built are copies of like elements' compounds, so a missing competing phase is likelier than usual.", "r²SCAN can choose the wrong magnetic order, or give one to a crystal that really has none."], "caution": "The crystal's structure or ground state is in some doubt; see the notes after the results.", "structure": {"cell": {"a": 9.222, "c": 6.637}, "sites": [["Fe", "2a", 0, 0, 0], ["Cm", "2b", "1/3", "2/3", 0.2019], ["Cm", "6c", 0.1974, 0.8026, 0.6727], ["O", "2b", "1/3", "2/3", 0.5488], ["S", "6c", 0.1227, 0.8773, 0.2768], ["S", "6c", 0.4683, 0.5317, 0.9512]], "relaxed_in": "r²SCAN", "starting_structure": "a guess, made by putting other elements into another crystal's structure, with its cell estimated from like compounds, by learned potentials and a fit to DFT's volumes"}, "values": {"band_gap_eV": 2.5, "gap_type": "between opposite spins", "valence_top_at": "near k = (0.37, 0.27, 0)", "conduction_bottom_at": "M", "least_direct_gap_eV": 2.59, "least_direct_gap_at": "Γ", "band_gap_with_spin_orbit_eV": 2.49}, "ground_state": {"method": "r²SCAN", "program": "dft", "energy_above_hull_meV_per_atom": 40, "band_gap_eV": 0.7, "band_gap_with_spin_orbit_eV": 0.7, "magnetic_order": "ferrimagnetic"}, "notes_on_the_results": {"notes": ["The valence top is in the minority spin, and the conduction bottom in the other.", "At their nearest, the two edges' k-points lie 0.25 Å⁻¹ apart.", "The gap with spin–orbit coupling is HSE06's, less the 0.01 eV that the coupling takes from the gap in r²SCAN on this structure.", "The remaining notes are on the crystal's structure and ground state.", "In its magnetic order, a distortion strains the crystal by up to 0.7% and shifts atoms by up to 0.08 Å, which is averaged out in the structure that is given."]}, "run_times": {"this_property": ["HSE06 single point with band energies (24 atoms, 18 k-points, bands at 9 k-points, spin-polarised): 25 min on 16 vCPUs (Intel Xeon)."]}}